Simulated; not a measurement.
{"material": "SrHfO₃/PbSn₀.₅Ti₀.₅O₃ on Sr₀.₅Pb₀.₅Zr₀.₇₅Hf₀.₂₅O₃(001)", "family": "junctions of perovskite oxides", "design": {"substrate": "Sr0.5Pb0.5Zr0.75Hf0.25O3", "face": "001", "first": "SrHfO3", "second": "PbSn0.5Ti0.5O3"}, "junction": "SrHfO₃/PbSn₀.₅Ti₀.₅O₃ on Sr₀.₅Pb₀.₅Zr₀.₇₅Hf₀.₂₅O₃(001)", "structure": "perovskite", "substrate": "Sr₀.₅Pb₀.₅Zr₀.₇₅Hf₀.₂₅O₃", "face": "(001)", "method": {"program": "dft", "version": "0.2.0 for most permittivities and relaxations of superlattices", "settings": "PAW at 520 eV. Each layer is relaxed in r²SCAN as a strained bulk crystal. Its band edges are those of a dielectric-dependent hybrid, which is PBE0 with its share of exact exchange set once to the inverse of the layer's electronic permittivity in r²SCAN. r²SCAN adds the shifts from a finer k-mesh and from spin–orbit coupling. The potentials at the atoms of an r²SCAN superlattice line up the two layers, whose middles are held while the interfaces relax, and the barriers are the mean of its two interfaces'."}, "check_against_measurements": {"summary": "The barrier for holes was compared with five measured junctions (Schafranek et al., 2011; Treske et al., 2015; Baniecki et al., 2017; Kim et al., 2019; Hoffmann et al., 2026), which are too few for a verdict. Two of the five are photoemission values that their authors think 0.3 and 0.4 eV too small, and two more junctions were left out since laboratories disagree. Its mean error was 0.58 eV in a value, more than the measured values' mean size of 0.34 eV, and 0.43 eV in a change between two junctions, which beats predicting no change (0.73 eV) only through one of the five. Two barriers calculated as 1.1 eV were measured as 0.16 and 0.30 eV, and one calculated as −0.54 eV as 0.15 eV. HSE06, which hadn't been chosen beforehand, did better on the same five, with 0.37 eV in a value and 0.16 eV in a change. The barrier for electrons did worse than predicting no change, with a mean error of 1.2 eV on six junctions, whose values were derived from valence offsets and gaps, or from tunnelling fits that their authors call underestimates (Kim et al., 2017 and 2019; Cho et al., 2021). Alloys and the gaps are unchecked.", "properties": {"barrier for holes": {"bar": "missed, with too few cases, an error in a change of 0.43 eV, against a bar of 0.35 and 0.73 for predicting no change, and an error in a value of 0.58 eV, against a bar of 0.17", "least_change_taken_as_resolved": "0.75 eV"}}, "failed": {"barrier for electrons": "an error in a change of 0.83 eV, against a bar of 0.13 and 0.27 for predicting no change"}}, "warnings": "An alloy is one small ordered cell, the interfaces are undoped, and the atoms don't vibrate. Whether a layer could be grown, or would relax its strain, separate or take another structure, is untested. Each bulk layer keeps a centre of inversion, so a ferroelectric is calculated unpolarised. The superlattice's free planes can polarise. In five junctions with a titanate, barring their moves in the plane changed the r²SCAN line-up by up to 0.05 eV. Relaxed in the DFT code's r²SCAN, eleven alloys' lattice constants lay from 0.1% below to 0.8% above the interpolated ones, so an alloy's strains can be out by that much. Two B cations in equal amounts are in rock-salt order, whose gap may be far from a random alloy's. The layers share an AO plane at one interface and a BO₂ plane at the other, and the barriers are the mean of the two. Those planes leave no charge even where the cations' valences differ, so any electron gas is left out.", "definitions": "The barrier for electrons is the second layer's conduction edge less the first's, and that for holes is the first's valence edge less the second's. Of the four methods, the last is the result, and the only one that the check against measurements speaks of. The substrate only sets the lattice in the plane. Strain is positive under tension, against a lattice that in an alloy is interpolated linearly between calculated ones.", "barriers_from_the_first_layer_into_the_second_eV": {"r²SCAN": {"electrons": -1.822, "holes": -0.542}, "HSE06": {"electrons": -1.952, "holes": -0.804}, "dielectric-dependent hybrid": {"electrons": -2.225, "holes": -1.236}, "that hybrid with spin–orbit coupling": {"electrons": -2.317, "holes": -1.169}}, "calculated_alignment": "straddling (type I)", "layers": [{"material": "SrHfO₃", "is_an_ordered_model_of_an_alloy": false, "strains_along_the_cell_vectors_in_the_plane_percent": [0.71, 0.71], "principal_strains_in_the_plane_percent": [0.71, 0.71], "strain_along_the_growth_percent": -0.53, "mean_bonds_A": {"Hf–O": 2.088}, "mean_B_O_B_angles_degrees": {"in the plane": 159.0, "across the plane": 156.5}, "electronic_permittivity_r2scan": 4.08, "share_of_exact_exchange": 0.245, "orbitals_of_the_edges_r2scan": {"valence": {"O 2p": 0.981, "Hf 5p": 0.008, "Hf 4f": 0.009}, "conduction": {"O 2p": 0.017, "Hf 5d": 0.965, "Sr 5s": 0.012}}, "gap_eV": {"r²SCAN": 4.783, "HSE06": 5.843, "dielectric-dependent hybrid": 6.557, "that hybrid with spin–orbit coupling": 6.417}, "structure_before_relaxing_A": {"symbols": ["O", "O", "O", "O", "O", "O", "O", "O", "O", "O", "O", "O", "Hf", "Hf", "Hf", "Hf", "Sr", "Sr", "Sr", "Sr"], "cell": [[5.821, 0.0, 0.0], [0.0, 5.821, 0.0], [0.0, 0.0, 8.139407]], "positions": [[1.309725, 1.600775, -0.203489], [4.220225, 1.309725, 0.203489], [1.600775, 4.511275, -0.203489], [4.511275, 4.220225, 0.203489], [0.291045, 0.0, 2.034852], [2.619455, 2.9105, 2.034852], [1.309725, 1.600775, 4.273193], [4.220225, 1.309725, 3.866215], [1.600775, 4.511275, 4.273193], [4.511275, 4.220225, 3.866215], [-0.291045, 0.0, 6.104555], [3.201545, 2.9105, 6.104555], [0.0, 0.0, 0.0], [2.9105, 2.9105, 0.0], [0.0, 0.0, 4.069704], [2.9105, 2.9105, 4.069704], [2.9105, 0.0, 2.034852], [0.0, 2.9105, 2.034852], [2.9105, 0.0, 6.104555], [0.0, 2.9105, 6.104555]]}, "structure_after_relaxing_A": {"symbols": ["O", "O", "O", "O", "O", "O", "O", "O", "O", "O", "O", "O", "Hf", "Hf", "Hf", "Hf", "Sr", "Sr", "Sr", "Sr"], "cell": [[5.821, 0.0, 0.0], [0.0, 5.821, 0.0], [0.0, 0.0, 8.130759]], "positions": [[1.2904, 1.621112, 7.828425], [4.2009, 1.289388, 0.302334], [1.6201, 4.531612, 7.828425], [4.5306, 4.199888, 0.302334], [0.414799, 0.085413, 2.03269], [2.495701, 2.995913, 2.03269], [1.2904, 1.621112, 4.367713], [4.2009, 1.289388, 3.763046], [1.6201, 4.531612, 4.367713], [4.5306, 4.199888, 3.763046], [5.406201, -0.085413, 6.098069], [3.325299, 2.825087, 6.098069], [0.0, -0.0, 0.0], [2.9105, 2.9105, 0.0], [0.0, 0.0, 4.065379], [2.9105, 2.9105, 4.065379], [2.942685, -0.141876, 2.03269], [-0.032185, 2.768624, 2.03269], [2.878315, 0.141876, 6.098069], [0.032185, 3.052376, 6.098069]]}}, {"material": "PbSn₀.₅Ti₀.₅O₃", "is_an_ordered_model_of_an_alloy": true, "strains_along_the_cell_vectors_in_the_plane_percent": [2.81, 2.81], "principal_strains_in_the_plane_percent": [2.81, 2.81], "strain_along_the_growth_percent": -2.48, "mean_bonds_A": {"Sn–O": 2.087, "Ti–O": 1.995}, "mean_B_O_B_angles_degrees": {"in the plane": 165.6, "across the plane": 162.7}, "electronic_permittivity_r2scan": 6.37, "share_of_exact_exchange": 0.157, "orbitals_of_the_edges_r2scan": {"valence": {"O 2p": 0.723, "Sn 5p": 0.008, "Pb 6s": 0.263}, "conduction": {"O 2s": 0.195, "O 2p": 0.042, "Sn 5s": 0.123, "Ti 4s": 0.009, "Ti 3d": 0.338, "Pb 6p": 0.291}}, "gap_eV": {"r²SCAN": 2.419, "HSE06": 3.087, "dielectric-dependent hybrid": 3.096, "that hybrid with spin–orbit coupling": 2.931}, "structure_before_relaxing_A": {"symbols": ["O", "O", "O", "O", "O", "O", "O", "O", "O", "O", "O", "O", "Sn", "Ti", "Ti", "Sn", "Pb", "Pb", "Pb", "Pb"], "cell": [[5.821, 0.0, 0.0], [0.0, 5.821, 0.0], [0.0, 0.0, 7.875048]], "positions": [[1.309725, 1.600775, -0.196883], [4.220225, 1.309725, 0.196883], [1.600775, 4.511275, -0.196883], [4.511275, 4.220225, 0.196883], [0.29104, 0.0, 1.968762], [2.61946, 2.9105, 1.968762], [1.309725, 1.600775, 4.134407], [4.220225, 1.309725, 3.740641], [1.600775, 4.511275, 4.134407], [4.511275, 4.220225, 3.740641], [-0.29104, 0.0, 5.906286], [3.20154, 2.9105, 5.906286], [0.0, 0.0, 0.0], [2.9105, 2.9105, 0.0], [0.0, 0.0, 3.937524], [2.9105, 2.9105, 3.937524], [2.9105, 0.0, 1.968762], [0.0, 2.9105, 1.968762], [2.9105, 0.0, 5.906286], [0.0, 2.9105, 5.906286]]}, "structure_after_relaxing_A": {"symbols": ["O", "O", "O", "O", "O", "O", "O", "O", "O", "O", "O", "O", "Sn", "Ti", "Ti", "Sn", "Pb", "Pb", "Pb", "Pb"], "cell": [[5.821, 0.0, 0.0], [0.0, 5.821, 0.0], [-0.059327, 0.0, 7.808134]], "positions": [[1.428088, 1.481229, 7.54777], [4.330038, 1.477741, 0.260516], [1.431635, 4.343259, 7.547617], [4.333585, 4.339771, 0.260364], [0.281321, 0.000971, 2.011128], [2.599515, 2.911471, 1.892939], [1.389874, 1.432759, 4.164583], [4.368252, 1.429271, 3.643703], [1.393421, 4.391729, 4.164431], [4.371798, 4.388241, 3.643551], [5.480352, -0.000971, 5.797006], [3.162158, 2.909529, 5.915195], [0.0, 0.0, -0.0], [2.9105, 2.9105, -0.0], [-0.029664, 0.0, 3.904067], [2.880836, 2.9105, 3.904067], [3.0005, -0.002079, 1.945541], [-0.119664, 2.908421, 1.958526], [2.761172, 0.002079, 5.862593], [0.060337, 2.912579, 5.849608]]}}], "superlattice": {"thicknesses_A": {"PbSn₀.₅Ti₀.₅O₃": 21.5, "SrHfO₃": 26.4}, "atoms_held": [1, 3, 6, 8, 11, 14, 17, 20, 23, 26, 29, 31, 34, 36, 39, 42, 45, 48, 51, 53, 56, 59, 63, 66, 70, 73, 76, 79, 82, 85, 89, 92, 95, 98, 102, 105, 108, 111, 115, 118], "structure_before_relaxing_A": {"symbols": ["O", "O", "O", "O", "O", "O", "O", "O", "O", "O", "O", "O", "O", "O", "O", "O", "O", "O", "O", "O", "O", "O", "O", "O", "O", "O", "O", "O", "O", "O", "O", "O", "O", "Sn", "Sn", "Sn", "Ti", "Ti", "Ti", "Ti", "Ti", "Sn", "Sn", "Sn", "Pb", "Pb", "Pb", "Pb", "Pb", "Pb", "Pb", "Pb", "Pb", "Pb", "Pb", "O", "O", "O", "O", "O", "O", "O", "O", "O", "O", "O", "O", "O", "O", "O", "O", "O", "O", "O", "O", "O", "O", "O", "O", "O", "O", "O", "O", "O", "O", "O", "O", "O", "O", "O", "O", "O", "O", "O", "Hf", "Hf", "Hf", "Hf", "Hf", "Hf", "Hf", "Hf", "Hf", "Hf", "Hf", "Hf", "Hf", "Sr", "Sr", "Sr", "Sr", "Sr", "Sr", "Sr", "Sr", "Sr", "Sr", "Sr", "Sr", "Sr"], "cell": [[5.821, 0.0, 0.0], [0.0, 5.821, 0.0], [-0.163149, 0.0, 47.897335]], "positions": [[1.324266, 1.481229, 47.636971], [1.428088, 1.481229, 7.54777], [1.368761, 1.481229, 15.355904], [4.270711, 1.477741, 8.06865], [4.211384, 1.477741, 15.876784], [1.327813, 4.343259, 47.636818], [1.431635, 4.343259, 7.547617], [1.372308, 4.343259, 15.355751], [4.274258, 4.339771, 8.068498], [4.214931, 4.339771, 15.876632], [0.281321, 0.000971, 2.011128], [0.221994, 0.000971, 9.819262], [0.162667, 0.000971, 17.627396], [2.599515, 2.911471, 1.892939], [2.540188, 2.911471, 9.701073], [2.480861, 2.911471, 17.509207], [1.389874, 1.432759, 4.164583], [1.330547, 1.432759, 11.972717], [1.27122, 1.432759, 19.780851], [4.368252, 1.429271, 3.643703], [4.308925, 1.429271, 11.451837], [4.249598, 1.429271, 19.259971], [1.393421, 4.391729, 4.164431], [1.334094, 4.391729, 11.972565], [1.274767, 4.391729, 19.780699], [4.371798, 4.388241, 3.643551], [4.312471, 4.388241, 11.451685], [4.253144, 4.388241, 19.259819], [5.480352, 5.820029, 5.797006], [5.421025, 5.820029, 13.60514], [3.162158, 2.909529, 5.915195], [3.102831, 2.909529, 13.723329], [3.043504, 2.909529, 21.531463], [0.0, -0.0, 0.0], [5.761673, -0.0, 7.808134], [5.702346, -0.0, 15.616268], [2.851173, 2.9105, 7.808134], [2.791846, 2.9105, 15.616268], [5.791336, -0.0, 3.904067], [5.732009, -0.0, 11.712201], [5.672682, -0.0, 19.520335], [2.880836, 2.9105, 3.904067], [2.821509, 2.9105, 11.712201], [2.762182, 2.9105, 19.520335], [3.0005, 5.818921, 1.945541], [2.941173, 5.818921, 9.753675], [2.881846, 5.818921, 17.561809], [5.701336, 2.908421, 1.958526], [5.642009, 2.908421, 9.76666], [5.582682, 2.908421, 17.574794], [2.761172, 0.002079, 5.862593], [2.701845, 0.002079, 13.670727], [0.060337, 2.912579, 5.849608], [0.00101, 2.912579, 13.657742], [-0.058317, 2.912579, 21.465876], [1.127251, 1.621112, 23.202724], [1.127251, 1.621112, 31.333483], [1.127251, 1.621112, 39.464242], [4.037751, 1.289388, 23.807392], [4.037751, 1.289388, 31.938151], [4.037751, 1.289388, 40.06891], [4.2009, 1.289388, 0.302334], [1.456951, 4.531612, 23.202724], [1.456951, 4.531612, 31.333483], [1.456951, 4.531612, 39.464242], [4.367451, 4.199888, 23.807392], [4.367451, 4.199888, 31.938151], [4.367451, 4.199888, 40.06891], [4.5306, 4.199888, 0.302334], [0.25165, 0.085413, 25.537748], [0.25165, 0.085413, 33.668507], [0.25165, 0.085413, 41.799266], [2.332552, 2.995913, 25.537748], [2.332552, 2.995913, 33.668507], [2.332552, 2.995913, 41.799266], [1.127251, 1.621112, 27.872771], [1.127251, 1.621112, 36.00353], [1.127251, 1.621112, 44.134289], [4.037751, 1.289388, 27.268104], [4.037751, 1.289388, 35.398863], [4.037751, 1.289388, 43.529622], [1.456951, 4.531612, 27.872771], [1.456951, 4.531612, 36.00353], [1.456951, 4.531612, 44.134289], [4.367451, 4.199888, 27.268104], [4.367451, 4.199888, 35.398863], [4.367451, 4.199888, 43.529622], [5.243052, 5.735587, 21.472368], [5.243052, 5.735587, 29.603127], [5.243052, 5.735587, 37.733886], [5.243052, 5.735587, 45.864645], [3.16215, 2.825087, 29.603127], [3.16215, 2.825087, 37.733886], [3.16215, 2.825087, 45.864645], [5.657851, -0.0, 23.505058], [5.657851, -0.0, 31.635817], [5.657851, -0.0, 39.766576], [2.747351, 2.9105, 23.505058], [2.747351, 2.9105, 31.635817], [2.747351, 2.9105, 39.766576], [2.9105, 2.9105, 0.0], [5.657851, -0.0, 27.570437], [5.657851, -0.0, 35.701196], [5.657851, -0.0, 43.831955], [2.747351, 2.9105, 27.570437], [2.747351, 2.9105, 35.701196], [2.747351, 2.9105, 43.831955], [2.779536, 5.679124, 25.537748], [2.779536, 5.679124, 33.668507], [2.779536, 5.679124, 41.799266], [5.625666, 2.768624, 25.537748], [5.625666, 2.768624, 33.668507], [5.625666, 2.768624, 41.799266], [2.715166, 0.141876, 21.472368], [2.715166, 0.141876, 29.603127], [2.715166, 0.141876, 37.733886], [2.715166, 0.141876, 45.864645], [5.690036, 3.052376, 29.603127], [5.690036, 3.052376, 37.733886], [-0.130964, 3.052376, 45.864645]]}, "structure_after_relaxing_A": {"symbols": ["O", "O", "O", "O", "O", "O", "O", "O", "O", "O", "O", "O", "O", "O", "O", "O", "O", "O", "O", "O", "O", "O", "O", "O", "O", "O", "O", "O", "O", "O", "O", "O", "O", "Sn", "Sn", "Sn", "Ti", "Ti", "Ti", "Ti", "Ti", "Sn", "Sn", "Sn", "Pb", "Pb", "Pb", "Pb", "Pb", "Pb", "Pb", "Pb", "Pb", "Pb", "Pb", "O", "O", "O", "O", "O", "O", "O", "O", "O", "O", "O", "O", "O", "O", "O", "O", "O", "O", "O", "O", "O", "O", "O", "O", "O", "O", "O", "O", "O", "O", "O", "O", "O", "O", "O", "O", "O", "O", "O", "Hf", "Hf", "Hf", "Hf", "Hf", "Hf", "Hf", "Hf", "Hf", "Hf", "Hf", "Hf", "Hf", "Sr", "Sr", "Sr", "Sr", "Sr", "Sr", "Sr", "Sr", "Sr", "Sr", "Sr", "Sr", "Sr"], "cell": [[5.821, 0.0, 0.0], [0.0, 5.821, 0.0], [-0.163149, 0.0, 47.897335]], "positions": [[1.176474, 1.545396, 47.494553], [1.428088, 1.481229, 7.54777], [1.353228, 1.461573, 15.36991], [4.270711, 1.477741, 8.06865], [4.214235, 1.482516, 15.873282], [1.375954, 4.469498, 47.5463], [1.431635, 4.343259, 7.547617], [1.357572, 4.328165, 15.356733], [4.274258, 4.339771, 8.068498], [4.177067, 4.360088, 15.832213], [0.248383, -0.118853, 1.986719], [0.221994, 0.000971, 9.819262], [0.123136, 0.147726, 17.629786], [2.624484, 2.724659, 1.954273], [2.540188, 2.911471, 9.701073], [2.475476, 2.877293, 17.506307], [1.401719, 1.353674, 4.142056], [1.330547, 1.432759, 11.972717], [1.260151, 1.516423, 19.768003], [4.350362, 1.351214, 3.715531], [4.308925, 1.429271, 11.451837], [4.212513, 1.496135, 19.276201], [1.369133, 4.312619, 4.142326], [1.334094, 4.391729, 11.972565], [1.295981, 4.489313, 19.750087], [4.400226, 4.31251, 3.670454], [4.312471, 4.388241, 11.451685], [4.2268, 4.499314, 19.365082], [5.491677, 5.69085, 5.801293], [5.421025, 5.820029, 13.60514], [3.151801, 2.82458, 5.920584], [3.102831, 2.909529, 13.723329], [3.052102, 2.915559, 21.495528], [-0.004285, 0.034577, -0.075903], [5.761673, 0.0, 7.808134], [5.705222, -0.020764, 15.611003], [2.851173, 2.9105, 7.808134], [2.835163, 3.002649, 15.609803], [5.793655, 0.125569, 3.902693], [5.732009, 0.0, 11.712201], [5.687834, -0.129443, 19.549256], [2.887254, 2.94823, 3.925955], [2.821509, 2.9105, 11.712201], [2.763618, 2.97151, 19.509817], [2.987266, 6.009411, 1.959048], [2.941173, 5.818921, 9.753675], [2.877018, 6.00702, 17.547369], [5.754536, 3.214122, 2.018837], [5.642009, 2.908421, 9.76666], [5.678855, 2.646788, 17.593882], [2.772068, 0.12332, 5.896359], [2.701845, 0.002079, 13.670727], [0.026005, 3.142118, 5.834037], [0.00101, 2.912579, 13.657742], [-0.095066, 2.651722, 21.429269], [1.145737, 1.639607, 23.274522], [1.127251, 1.621112, 31.333483], [1.127546, 1.618803, 39.450091], [4.066283, 1.314425, 23.776721], [4.037751, 1.289388, 31.938151], [4.03711, 1.290612, 40.059809], [4.194643, 1.273382, 0.136496], [1.536624, 4.612404, 23.301985], [1.456951, 4.531612, 31.333483], [1.453731, 4.530461, 39.450915], [4.368247, 4.243805, 23.850226], [4.367451, 4.199888, 31.938151], [4.364229, 4.201113, 40.059675], [4.496911, 4.226839, 0.158597], [0.246613, 0.116627, 25.543814], [0.25165, 0.085413, 33.668507], [0.254241, 0.088824, 41.780094], [2.347948, 2.986038, 25.55095], [2.332552, 2.995913, 33.668507], [2.319951, 2.997747, 41.773474], [1.136477, 1.624614, 27.881255], [1.127251, 1.621112, 36.00353], [1.115715, 1.6276, 44.092303], [4.046871, 1.296443, 27.280458], [4.037751, 1.289388, 35.398863], [4.029972, 1.288025, 43.505795], [1.463827, 4.53787, 27.873046], [1.456951, 4.531612, 36.00353], [1.456078, 4.535006, 44.089075], [4.379172, 4.203158, 27.272249], [4.367451, 4.199888, 35.398863], [4.361667, 4.199149, 43.500011], [5.362705, 5.974767, 21.440842], [5.244235, 5.737196, 29.605368], [5.243052, 5.735587, 37.733886], [5.250775, 5.731969, 45.820619], [3.16856, 2.829749, 29.60789], [3.16215, 2.825087, 37.733886], [3.13844, 2.843228, 45.817504], [5.688961, -0.045703, 23.529971], [5.657851, 0.0, 31.635817], [5.656411, -8.7e-05, 39.756736], [2.765794, 2.927625, 23.532796], [2.747351, 2.9105, 31.635817], [2.745373, 2.910237, 39.75401], [2.884032, 2.938052, -0.083728], [5.66235, 0.004552, 27.579834], [5.657851, 0.0, 35.701196], [5.656686, -0.004096, 43.801598], [2.757398, 2.919465, 27.579078], [2.747351, 2.9105, 35.701196], [2.734467, 2.906365, 43.791266], [2.786939, 5.704472, 25.530235], [2.779536, 5.679124, 33.668507], [2.775059, 5.675349, 41.781738], [5.63995, 2.752634, 25.539512], [5.625666, 2.768624, 33.668507], [5.621848, 2.765291, 41.782759], [2.769712, 0.084262, 21.449601], [2.717633, 0.147446, 29.605543], [2.715166, 0.141876, 37.733886], [2.715766, 0.128191, 45.833527], [5.693511, 3.053893, 29.604569], [5.690036, 3.052376, 37.733886], [-0.156489, 3.043019, 45.832266]]}}, "run_times": ["r²SCAN relaxation of a strained layer in the DFT code, 4 runs (20 atoms): 56 to 113 s each on 16 vCPUs (Intel Xeon).", "r²SCAN bands and permittivity of a strained layer in the DFT code, 2 runs (20 atoms): 210 to 268 s each on 16 vCPUs (Intel Xeon).", "r²SCAN, HSE06, dielectric-dependent hybrid and spin–orbit levels of a strained layer in the DFT code, 2 runs (20 atoms): 112 to 130 s each on 16 vCPUs (AMD EPYC).", "r²SCAN relaxation of the superlattice (120 atoms): 582 s on 16 vCPUs (Intel Xeon)."]}